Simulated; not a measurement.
{"formula": "HgSn4Se8", "space_group": "R-3m", "property": "optical response and colour of a metal", "method": {"name": "r²SCAN+rVV10", "program": "dft", "known_error": "In our tests on 21 metals, its reflectance near 633 nm missed the measured one by 4 percentage points in the median, but by 19 to 28 in copper, TiN and AuAl₂, and in an earlier test by 38 in VN."}, "notes": ["The spectrum is that of independent particles, without local fields or spin–orbit coupling. The free electrons' damping isn't calculated, but taken as 0.1 eV. The transitions between bands are smeared by 0.1 eV, and their lifetimes, which would smooth peaks and dips, are left out.", "A reflectance is a flat surface's at normal incidence, and the colour is that of its mirror reflection in daylight. They and ε are means over polarisations. The film is free-standing and has that mean ε, and the sunlight is AM1.5G. The sphere is far smaller than the wavelength, and a value for a range is a mean over photon energy.", "The lowest plasmon is taken as the first energy at which ε₁ rises through zero with an ε₂ under 2, or under 5 if that zero is sharp. The strongest peak of energy loss can lie far higher."], "values": {"unscreened_plasma_energy_of_free_electrons_eV": 3.51, "least_unscreened_plasma_energy_over_polarisations_eV": 2.86, "polarisation_of_plasmon_and_onset": "across c", "lowest_plasmon_eV": 1.31, "interband_onset_eV": null, "width_of_clear_window_above_plasmon_eV": 0.0, "reflectance_percent": {"450 nm": 34, "550 nm": 30, "633 nm": 26, "650 nm": 25}, "permittivity_at_633_nm": {"ε1": 8.7, "ε2": 3.1}, "interband_ε2": {"0.5 eV": 4.5, "0.75 eV": 6.8, "1 eV": 8.9, "1.25 eV": 3.7, "1.5 eV": 2.1, "2 eV": 3.3, "3 eV": 9.0, "5 eV": 12}, "colour_CIELAB": {"L*": 61, "a*": -1, "b*": -6, "C*": 6}, "sunlight_absorbed_by_an_opaque_piece_percent": 65, "daylight_through_a_10_nm_film_percent": 55, "width_of_hyperbolic_range_eV": 0.02, "absorption_of_a_small_sphere_in_water_um2_per_um3": {"400 to 700 nm": 6.9, "700 to 1350 nm": 12}, "mean_interband_ε2_from_800_to_2500_nm": 5.5}, "structure": {"cell": {"a": 7.79, "c": 19.807}, "sites": [["Hg", "3a", 0, 0, 0], ["Sn", "3b", 0, 0, 0.5], ["Sn", "9d", 0.5, 0, 0.5], ["Se", "6c", 0, 0, 0.246], ["Se", "18h", 0.167, 0.833, 0.0859]], "relaxed_in": "r²SCAN+rVV10", "starting_structure": "a calculated one from the Alexandria database"}, "ground_state": {"method": "r²SCAN+rVV10", "program": "dft", "energy_above_hull_meV_per_atom": 28, "magnetic_order": "none"}, "notes_on_the_results": {"notes": ["The free electrons' plasma energy is 3.51 eV (3.8 across c and 2.9 along c). The plasmon is given for light polarised across c, where the crystal conducts best. With the transitions between bands, the lowest plasmon lies at 1.31 eV, where that polarisation's ε₁ rises through zero and ε₂, with the free electrons' part, is 2.6. With such a loss a zero counts only if its width is under a fifth of its energy, and this one's width is 0.26 eV, which depends on the assumed damping. By axis, the lowest plasmons are: 1.31 eV across c and none under 8 eV (a zero at 0.67 eV is too damped) along c.", "Up to 8 eV, the mean ε₂ of the transitions between bands has local peaks of 10 at 0.9 eV, 12 at 3.4 eV and 12 at 5.1 eV. For light polarised across c, the ε₂ of the transitions between bands is already over 1 at 0.3 eV, the lowest energy that is looked at, so no onset is given. It is over 1 at the plasmon, so no clear window, in which it would stay under 1, opens there.", "Between 0.5 and 5 eV, a small sphere of it in water absorbs with its most prominent peak at 1.20 eV, where its cross-section for each volume is 26 μm² per μm³ and ε is −2.3 + 3.6i for the polarisation that absorbs most. By 5 eV that cross-section has risen further, to 36. The sphere's plasmon needs ε₁ near −3.5 and a small ε₂.", "From 5.09 eV to 5.72 eV, ε₁ is negative for one polarisation and positive for another, and that is the widest of several such stretches. But to count as hyperbolic it has to be larger in size than ε₂ in both, and no such range is 0.05 eV wide. Within that stretch it comes nearest at 5.35 eV, where ε is −3.2 + 11i across c and 3.3 + 12i along c."]}, "run_times": {"this_property": ["r²SCAN+rVV10 single point with independent-particle optics (13 atoms, 6×6×6 k-mesh, 200 bands, k·p interpolation between the k-points): 31 s on 16 vCPUs (AMD EPYC)."]}}